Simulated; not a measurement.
{"formula": "Ti5Ga6", "space_group": "Immm", "property": "Bader charges", "method": {"name": "r²SCAN, with Bader's analysis of the density", "program": "our DFT code", "known_error": "In our tests on over 100 crystals, our DFT code's and VASP's mean charges of an element differed by 0.01 e in the median, and by about 0.3 e at most, in perchlorates, where our DFT code's match a calculation with all the electrons."}, "notes": ["Sites are numbered by element in the order of the structure's list, and are given only where an element's atoms differ by 0.05 e or more.", "A Bader charge is not an oxidation state: in a salt it's usually smaller, and in an alloy it also counts how the atoms share the space.", "Our own script averages the atoms' charges, and gives any maximum of the density on a bond between two like atoms of a non-metal or metalloid to those atoms.", "Electrons between the atoms, as in an electride, count as an atom's unless the density has a maximum there."], "caution": "The crystal's structure or ground state is in some doubt; see the notes after the results.", "structure": {"cell": {"a": 4.34, "b": 6.475, "c": 12.53}, "sites": [["Ti", "2a", 0, 0, 0], ["Ti", "4i", 0, 0, 0.2947], ["Ti", "4j", 0.5, 0, 0.1483], ["Ga", "4h", 0, 0.1953, 0.5], ["Ga", "8l", 0, 0.2907, 0.1461]], "relaxed_in": "r²SCAN", "starting_structure": "a calculated one from the Alexandria database"}, "values": {"mean_charges_e": {"Ti": 0.97, "Ga": -0.81}, "charges_of_unlike_sites_e": {"Ti1": 0.94, "Ti2": 1.0, "Ti3": 0.95, "Ga1": -0.62, "Ga2": -0.9}, "mean_basin_volumes_Å3": {"Ti": 12.0, "Ga": 19.3}}, "ground_state": {"method": "r²SCAN", "program": "our DFT code", "energy_above_hull_meV_per_atom": 96, "magnetic_order": "antiferromagnetic"}, "notes_on_the_results": {"notes": ["The remaining notes are on the crystal's structure and ground state.", "DFT often gives a metal weak moments that the real one lacks, so this one's may not be real."]}, "run_times": {"this_property": ["Our DFT code, r²SCAN single point with Bader charges (22 atoms, 240 k-points, spin-polarised): 55 s on 16 vCPUs (AMD EPYC)."]}}